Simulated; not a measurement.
{"formula": "KZn2(BO3)Cl2", "space_group": "R32", "property": "Pockels effect", "method": {"name": "r²SCAN perturbation theory for χ⁽²⁾, the Raman tensors, the Born charges and the vibrations at Γ, in a clamped cell at 0 K and at low optical frequency", "program": "The DFT code, with our own scripts for combining those by Veithen, Gonze and Ghosez's formula", "known_error": "In our tests on ten bulk crystals with gaps over 1.5 eV in r²SCAN, a main entry was typically 16% from the measured one and 0.6 to 1.3 times it, but three or four times off against films of AlN and GaN, and other entries were rougher."}, "notes": ["r is in Voigt's notation, with x along a and z along c. Symmetry gives the entries that aren't listed, and all change sign in the inverted crystal.", "Each largest value is over all polarisations of the light and directions of the field. The field's sense, which isn't given, is the one that makes r positive, and its parts' signs follow that.", "A field E changes the refractive index n by −n³rE/2.", "A direction in square brackets is a lattice vector's.", "r²SCAN can make the gap of an oxide of Zn far too narrow and the electrons' response too large, as in our tests it made ZnO's d₃₃ three times what Zu et al. (arXiv:2304.14532) measured.", "The remaining notes are on the crystal's structure and ground state.", "The gap in r²SCAN is typically 20 to 30% too narrow, by our tests."], "structure": {"cell": {"a": 4.948, "c": 26.383}, "sites": [["K", "3a", 0, 0, 0], ["Zn", "6c", 0, 0, 0.1944], ["B", "3b", 0, 0, 0.5], ["O", "9e", 0.2774, 0, 0.5], ["Cl", "6c", 0, 0, 0.2798]], "relaxed_in": "r²SCAN", "starting_structure": "a calculated one from the Materials Project"}, "values": {"largest_r_pm_per_V": 0.54, "largest_n3r_pm_per_V": 2.03, "largest_n3r_over_the_permittivity_along_the_field_pm_per_V": 0.44, "of_the_largest_r": {"light_polarised": "at θ = 76° from z and φ = −30° from x", "field": "along [110]", "electrons_part_pm_per_V": 0.39, "ions_part_pm_per_V": 0.15, "clamped_permittivity_along_the_field": 4.65, "vibrations_that_give_most": [{"frequency_cm-1": 128, "part_pm_per_V": 0.12, "kinetic_energy": "56% on K and 38% on Cl"}, {"frequency_cm-1": 93, "part_pm_per_V": 0.07, "kinetic_energy": "91% on Cl"}, {"frequency_cm-1": 160, "part_pm_per_V": -0.06, "kinetic_energy": "55% on O, 31% on Zn and 12% on Cl"}]}, "r_pm_per_V": {"r11": -0.51, "r41": 0.14}, "electrons_parts_pm_per_V": {"r11": -0.42, "r41": 0.0}, "ions_parts_pm_per_V": {"r11": -0.09, "r41": 0.14}, "refractive_indices_for_light_polarised": {"across c": 1.549, "along c": 1.547}}, "ground_state": {"method": "r²SCAN", "program": "dft", "energy_above_hull_meV_per_atom": 0, "magnetic_order": "none"}, "notes_on_the_results": {"notes": ["The electrons' response keeps r²SCAN's own gap, which is about 4.5 eV on its k-mesh, though a mesh can miss the band edges. The cell is clamped, as above its acoustic resonances, so the part that a piezoelectric strain adds is left out.", "The product n³r is largest for about the same light and field as r.", "The ratio of n³r to the clamped permittivity along the field is largest for about the same light and field as r."]}, "run_times": {"this_property": ["r²SCAN DFPT Raman tensors and χ⁽²⁾ with their ground state (9 atoms, 4×4×4 k-mesh, further k-points of its own for the field's response): 33 s on 16 vCPUs (AMD EPYC).", "r²SCAN DFPT Γ-point phonons, permittivity and Born charges with their ground state (9 atoms, 50 k-points, further k-points of its own for the field's response): 16 s on 16 vCPUs (AMD EPYC).", "Together these used 13 vCPU-minutes."]}}